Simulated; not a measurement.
{"formula": "Ti3NbFe", "space_group": "C2/m", "property": "plasma frequency and Fermi velocity", "method": {"name": "r²SCAN", "program": "The DFT code and BoltzTraP2 26.3.1", "known_error": "In our tests on 28 metals, its plasma frequencies missed the measured ones by 13% in the median and were mostly too high, most of all in the magnets Fe and FeSn, at 1.7 and 2.6 times the measured."}, "notes": ["BoltzTraP2 interpolated the bands from 1365 irreducible k-points. The sums over the Fermi surface are at 300 K, without spin–orbit coupling. The plasma frequency is Drude's, unscreened. All electrons are taken to have one mean free path λ, which isn't calculated. Correlations that make electrons heavier are left out.", "These are the figures of the magnetic order that is given, and can change much with that order.", "The remaining notes are on the crystal's structure and ground state.", "r²SCAN puts the magnetic metals Cr, Fe and Co too low in energy beside many of their compounds, so one that has been made can seem unstable, most of all where that element is among its competing phases.", "r²SCAN can give a metal moments that are too large, or that the real one lacks, and can choose the wrong order."], "values": {"plasma_frequency_eV": 1.87, "rms_fermi_velocity_1e5_m_per_s": 1.65, "resistivity_times_mean_free_path_1e-16_ohm_m2": 25.3, "lowest_plasma_frequency_eV": 1.5, "highest_plasma_frequency_eV": 2.06, "resistivity_times_mean_free_path_along_best_axis_1e-16_ohm_m2": 20.5, "resistivity_times_mean_free_path_along_worst_axis_1e-16_ohm_m2": 36.3}, "structure": {"cell": {"a": 12.592, "b": 5.382, "c": 4.98, "beta": 108.1}, "sites": [["Ti", "4i", 0.202, 0, 0.4248], ["Ti", "8j", 0.1392, 0.2536, 0.863], ["Nb", "4i", 0.4311, 0, 0.6901], ["Fe", "2a", 0, 0, 0], ["Fe", "2c", 0, 0, 0.5]], "relaxed_in": "r²SCAN", "starting_structure": "a calculated one from the Alexandria database"}, "ground_state": {"method": "r²SCAN", "program": "dft", "energy_above_hull_meV_per_atom": 92, "magnetic_order": "antiferromagnetic"}, "notes_on_the_results": {"notes": ["The plasma frequency is 2.06 eV along c, 1.99 along b and 1.50 normal to the bc plane, with a root mean square of 1.87. On their own k-mesh, these sums have 0.78 states per eV and atom at the Fermi level.", "The resistivity times λ is 20.5 × 10⁻¹⁶ Ω m² at 5° from c, 23.6 along b and 36.3 at 5° from the normal to the bc plane, with a harmonic mean of 25.3."]}, "run_times": {"this_property": ["r²SCAN single point with band energies, 11 runs (20 atoms, 288 k-points, spin-polarised): from 1.8 min (bands at 75 k-points) to 5.3 min (bands at 320 k-points) on 16 vCPUs (Intel Xeon), summing to 28 min.", "BoltzTraP2, band interpolation and Boltzmann transport, 4 runs (20 atoms): from 4 s (26 bands, 75 irreducible k-points) to 12 s (28 bands, 1,365 irreducible k-points) on 4 vCPUs (AMD EPYC), summing to 28 s.", "Together these used 7.4 vCPU-hours."]}}